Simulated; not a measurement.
{"formula": "Pd14PtZn", "space_group": "Amm2", "property": "electric field gradients and quadrupole couplings", "method": {"name": "r²SCAN", "program": "dft", "known_error": "In our tests on 74 crystals, none a known magnet or with a U, 83 quadrupole couplings lay typically 10% from the measured ones, but small ones can be far off, and in four salts with nearly degenerate d orbitals Fe's Mössbauer splittings were mostly 1.6 to 3 times too large."}, "notes": ["Spin–orbit coupling is left out, which can move the gradients at and beside Pt. In our tests it moved some heavy elements' by next to nothing, and Bi's in Bi₂Se₃ by over half.", "The gradients are those of the magnetic state, whose order, uneven filling of the orbitals or slight distortion can give a site a gradient or an asymmetry that the structure's symmetry forbids."], "caution": "Some of these results are doubtful; see the notes after them.", "structure": {"cell": {"a": 9.06, "b": 5.514, "c": 9.535}, "sites": [["Pd", "2a", 0, 0, 0.0002], ["Pd", "2a", 0, 0, 0.5], ["Pd", "4c", 0.2496, 0, 0.1679], ["Pd", "4c", 0.2519, 0, 0.6688], ["Pd", "4d", 0, 0.2494, 0.7505], ["Pd", "4e", 0.5, 0.2494, 0.0862], ["Pd", "8f", 0.2539, 0.2482, 0.9169], ["Pt", "2b", 0.5, 0, 0.3343], ["Zn", "2b", 0.5, 0, 0.8346]], "relaxed_in": "r²SCAN", "starting_structure": "a calculated one from the Alexandria database"}, "values": {"sites": null}, "ground_state": {"method": "r²SCAN", "program": "dft", "energy_above_hull_meV_per_atom": 18, "magnetic_order": "ferromagnetic"}, "notes_on_the_results": {"notes": ["The gradients are for atoms at rest. Vzz is the tensor's principal value of largest size, in 10²¹ V/m², and η its asymmetry. A site's number counts its element's sites in the structure's order. None is given as a value, since a gradient at Pt didn't settle.", "The gradient at Pt didn't settle, since its Vzz of about +0.95 changes by 0.32 on a coarser mesh of k-points.", "Vzz at other sites: Pd1 −0.70, Pd2 −0.65 (with η = 0.98, so of unsure sign), Pd3 −1.31, Pd4 −0.79, Pd5 −0.71 (with η = 0.94, so of unsure sign), Pd6 +0.93, Pd7 −0.66, Zn +0.72.", "At another element's site that isn't called unsure, a coarser mesh of k-points may change the gradient by up to a quarter, or by 0.04 × 10²¹ V/m² where it is small.", "The remaining notes are on the crystal's structure and ground state.", "Another structure of this formula, one built by analogy with a form of MgPd₁₄Pt, in space group P4/mmm, lies 15 meV per atom below the crystal.", "DFT often gives a metal weak moments that the real one lacks, so this one's may not be real."]}, "run_times": {"this_property": ["r²SCAN single point with electric field gradients, 2 runs (16 atoms, spin-polarised, 800 eV cutoff): 4.3 min (360 k-points) and 17 min (864 k-points) on 16 vCPUs (Intel Xeon)."]}}